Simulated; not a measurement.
{"formula": "Nb6GaSb", "space_group": "Pm-3", "property": "Bader charges", "method": {"name": "r²SCAN, with Bader's analysis of the density", "program": "our DFT code", "known_error": "In our tests on over 100 crystals, our DFT code's and VASP's mean charges of an element differed by 0.01 e in the median, and by about 0.3 e at most, in perchlorates, where our DFT code's match a calculation with all the electrons."}, "notes": ["A Bader charge is not an oxidation state: in a salt it's usually smaller, and in an alloy it also counts how the atoms share the space.", "Our own script averages the atoms' charges, and gives any maximum of the density on a bond between two like atoms of a non-metal or metalloid to those atoms.", "Electrons between the atoms, as in an electride, count as an atom's unless the density has a maximum there.", "The values leave out spin–orbit coupling."], "caution": "The crystal's structure or ground state is in some doubt; see the notes after the results.", "structure": {"cell": {"a": 5.228}, "sites": [["Nb", "6f", 0.2487, 0, 0.5], ["Ga", "1a", 0, 0, 0], ["Sb", "1b", 0.5, 0.5, 0.5]], "relaxed_in": "r²SCAN", "starting_structure": "a calculated one from the Materials Project"}, "values": {"mean_charges_e": {"Nb": 0.34, "Ga": -0.85, "Sb": -1.18}, "mean_basin_volumes_Å3": {"Nb": 17.0, "Ga": 18.1, "Sb": 22.7}}, "ground_state": {"method": "r²SCAN", "program": "our DFT code", "energy_above_hull_meV_per_atom": 43, "magnetic_order": "ferromagnetic", "kind_of_order_is_decided_in_this_method": false}, "notes_on_the_results": {"notes": ["The remaining notes are on the crystal's structure and ground state.", "The magnetic order is undecided, since the lowest states are too close to rank with confidence. DFT often gives a metal weak moments that the real one lacks, so this one's may not be real."]}, "run_times": {"this_property": ["Our DFT code, r²SCAN single point with Bader charges (8 atoms, 686 k-points, spin-polarised): 27 s on 4 vCPUs (AMD EPYC)."]}}